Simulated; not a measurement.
{"about": "The threshold displacement energy is the least kinetic energy that one atom of a crystal has to be given for a defect to be left behind. It decides which ions and electrons damage the crystal in plasma etching, ion implantation and electron microscopy, and it depends strongly on the direction of the kick.", "case": "S, bonded to 3 Mo, in MoS2 (2H structure), kicked in one direction (about 3° off [1 0 −1 0], 65° from pointing at a bonded neighbour)", "series": ["Displacing S, bonded to 3 Mo, in MoS2 (2H structure), as the kick's direction (indexed in hexagonal axes) changes", "Displacing an atom X, bonded to 3 A, in crystals AX2 of the 2H structure, with the kick's direction fixed (about 3° off [1 0 −1 0], 65° from pointing at a bonded neighbour), as the crystal changes"], "method": "Born–Oppenheimer molecular dynamics in r²SCAN, in VASP (plane waves to 300 eV, the PAW files Mo_pv, S, the Γ point alone, no spin, and Gaussian smearing of 0.1 eV), in a cell of 150 atoms at the lattice constants of r²SCAN+rVV10. One atom of the relaxed crystal is given the kick, and our own velocity Verlet integrator moves the atoms on VASP's forces. Friction on the half of the atoms that lie farthest from the kick stands in for the rest of the crystal. A trajectory ends once every atom is back on a site of its own element, though not necessarily its first one, or once the damage has stopped changing. What is left is then relaxed, and counts as damage if an atom is still out of place and the cell lies over 0.5 eV above the perfect one. The kick is raised in strides of 20%, or more while no atom gets far, and the first stride that leaves damage is halved. Where an atom first went over 1.8 bonds and came back, at under two thirds of the threshold, the kicks 9.5% on either side are tried too. This is the bulk crystal, in which the next layer stops an atom that would leave a monolayer.", "limits": "The nuclei are classical and start at rest, with no thermal or zero-point motion, which would blur the threshold. The electrons stay in their lowest state without spin, so excited states and doping play no part. The cell as a whole is neutral, though a vacancy and an interstitial in it can take opposite charges. Damage counts as lasting if it's still there at the end, however small the barrier to its healing, so much of it may not survive at room temperature. A stronger kick doesn't always leave more damage, and a narrow window of damage can be missed between the kicks that were tried, or below them.", "tests_of_the_method": "The cell's size, the friction and the rules for ending a trajectory were tested without DFT, on 180 thresholds in eight classical models of Si, diamond, SiC, GaN, CdTe, quartz and MgO, against longer runs in cells of about 4,000 atoms with no friction, and with the damage relaxed in both. Of the thresholds for any damage, 60% were the same and 86% within 20%, but 8% differed by over a factor of 1.5, and those for a vacancy and an interstitial did about as well. In the same models a search in steps of 9.5% found a lower window of damage in a tenth of the cases, a median 30% lower. The PAW files' errors at short range are from two free atoms' energy in r²SCAN, in VASP at 400 eV, less that with all electrons, in PySCF. Of 24 relaxed vacancy–interstitial pairs that were drawn at random (in Al2O3, AlN, GaAs, Ge, MgO, Si3N4, SiC, SiGe, SiO2), and run for 0.5 ps at about 250 K, 24 lasted. ", "lab_check": "In crystals of this sort these thresholds haven't been checked against measurements. In oxides, the same method's least thresholds for O came out 60% and 72% under two measured ones.", "crystal_in_r²SCAN": {"name": "MoS2 (2H structure)", "axes_in_which_directions_are_indexed_Å": {"a": [3.173, 0.0, 0.0], "b": [-1.587, 2.748, 0.0], "c": [0.0, 0.0, 12.435]}, "volume_per_atom_Å³": 18.07, "masses_Da": {"Mo": 95.95, "S": 32.06}, "shortest_distance_between_the_supercell's_images_Å": 15.0, "the_struck_atom's_bonds_Å": {"Mo": [2.4, 2.4, 2.4]}, "note": "The cell, and so its axes and volume, are r²SCAN+rVV10's.", "the_struck_atom's_Bader_charge": -0.61, "mean_Bader_charges": {"Mo": 1.22, "S": -0.61}}, "direction": {"name": "about 3° off [1 0 −1 0], 65° from pointing at a bonded neighbour", "unit_vector": [0.849, 0.526, 0.042], "atoms_near_its_line": [{"element": "Mo", "ahead_Å": 0.93, "aside_Å": 2.21}, {"element": "Mo", "ahead_Å": 1.03, "aside_Å": 2.17}, {"element": "S", "ahead_Å": 2.69, "aside_Å": 1.68}, {"element": "S", "ahead_Å": 2.79, "aside_Å": 1.5}, {"element": "Mo", "ahead_Å": 3.72, "aside_Å": 1.4}]}, "threshold_displacement_energy_in_r²SCAN": {"for_any_lasting_damage": {"eV": 15.0, "between_eV": [14.3, 15.7]}, "for_a_vacancy_and_an_interstitial": {"eV": 15.0, "between_eV": [14.3, 15.7]}, "about": "Each is the middle of the two kicks that it lies between. The second needs an empty site: one that is left over when as many sites as possible are each given an atom of their own, within 0.8 of their shortest bond, or 0.65 for an atom of another element that has a nearer site. The second is usually sought up to three times the first, or 153 eV. The first also counts switched bonds and swapped atoms, if they cost over 0.5 eV. Either counts damage among any of the crystal's elements, and not only the struck one."}, "kicks_tried_in_r²SCAN": [{"kick_eV": 6.91, "outcome": "no damage: the crystal healed", "farthest_move_of_the_struck_atom_Å": 1.49, "most_kinetic_energy_of_another_atom_eV": 1.2, "fs": 121, "steps": 39, "drift_in_energy_as_percent_of_the_kick": -0.2}, {"kick_eV": 9.95, "outcome": "no damage: the crystal healed", "farthest_move_of_the_struck_atom_Å": 2.35, "most_kinetic_energy_of_another_atom_eV": 1.1, "fs": 210, "steps": 62, "drift_in_energy_as_percent_of_the_kick": -0.1}, {"kick_eV": 11.9, "outcome": "no damage: the crystal healed", "farthest_move_of_the_struck_atom_Å": 2.81, "most_kinetic_energy_of_another_atom_eV": 2.1, "fs": 239, "steps": 71, "drift_in_energy_as_percent_of_the_kick": 0.1}, {"kick_eV": 14.3, "outcome": "no damage: the crystal healed", "farthest_move_of_the_struck_atom_Å": 3.31, "most_kinetic_energy_of_another_atom_eV": 1.4, "fs": 349, "steps": 96, "drift_in_energy_as_percent_of_the_kick": 0.1}, {"kick_eV": 15.7, "outcome": "damage (empty sites: 1 S; atoms between sites or sharing one: 1 S)", "farthest_move_of_the_struck_atom_Å": 3.95, "most_kinetic_energy_of_another_atom_eV": 1.6, "stored_energy_eV": 6.01, "fs": 496, "steps": 116, "drift_in_energy_as_percent_of_the_kick": -1.1}, {"kick_eV": 17.2, "outcome": "damage (empty sites: 1 S; atoms between sites or sharing one: 1 S)", "farthest_move_of_the_struck_atom_Å": 4.65, "most_kinetic_energy_of_another_atom_eV": 2.1, "stored_energy_eV": 6.01, "fs": 485, "steps": 121, "drift_in_energy_as_percent_of_the_kick": -0.2}], "course_of_the_weakest_damaging_kick_in_r²SCAN": {"kick_eV": 15.7, "columns": ["fs", "the struck atom's distance from its site, Å", "its kinetic energy, eV", "the cell's potential energy, eV"], "rows": [[3.48, 0.34, 15.1, 0.61], [5.86, 0.56, 14.16, 1.54], [8.33, 0.78, 12.95, 2.73], [12.26, 1.12, 10.87, 4.73], [18.13, 1.55, 8.18, 7.18], [26.92, 2.09, 4.85, 9.24], [38.71, 2.59, 2.89, 9.33], [61.2, 3.25, 0.97, 12.25], [87.09, 3.58, 0.13, 13.43], [134.46, 3.44, 0.25, 10.81], [198.56, 3.89, 0.47, 10.96], [299.13, 3.73, 0.08, 11.0], [442.45, 3.79, 0.05, 9.48]], "highest_potential_energy": {"eV": 13.71, "as_percent_of_the_kick": 87, "fs": 81.8, "the_struck_atom's_distance_from_its_site_Å": 3.55}, "most_kinetic_energy_of_another_atom": {"element": "S", "eV": 1.64, "fs": 36.1}, "closest_approaches_Å": {"Mo–Mo": 2.74, "Mo–S": 2.05, "S–S": 1.79}, "error_of_the_PAW_files_for_two_free_atoms_that_close_as_percent_of_the_kick": {"Mo–S": -0.2, "S–S": -0.7}}, "what_it_leaves_in_r²SCAN": {"kick_eV": 15.7, "the_struck_atom_ends": "between sites, 4.1 Å from its start", "empty_sites": [{"element": "S", "from_the_struck_atom's_site_Å": 0.0}], "atoms_out_of_place": 1, "those_atoms": [{"atom": "the struck S (number 2)", "moved_Å": 4.1, "nearest_site": "S", "from_that_site_Å": 1.38, "from_the_nearest_empty_site_or_its_periodic_image_Å": 4.1, "neighbours_Å": [["S", 1.87]]}], "atoms_that_took_a_like_atom's_site": 0, "stored_energy_eV": 6.01, "stored_as_percent_of_the_kick": 38}, "energies_by_method": {"about": "Single points in VASP, without spin, on the r²SCAN structures from the kick of 15.7 eV, each less the perfect cell's energy in the same method. They show how far the methods agree on the energies behind the threshold, and aren't thresholds themselves.", "potential_energy_of_its_highest_frame": {"r²SCAN": {"eV": 13.71}, "PBEsol": {"eV": 12.65, "percent_over_r²SCAN": -7.8}, "RPBE": {"eV": 12.84, "percent_over_r²SCAN": -6.4}, "HSE06": {"eV": 14.3, "percent_over_r²SCAN": 4.3}, "with_other_settings": {"r²SCAN on four k-points": {"eV": 13.68, "percent_over_r²SCAN": -0.2}, "r²SCAN at 500 eV, with the PAW files Mo_sv_GW, S_h": {"eV": 13.72, "percent_over_r²SCAN": 0.1}}, "the_methods_agree_on_its_sign": true}, "energy_stored_in_the_relaxed_damage": {"r²SCAN": {"eV": 6.01}, "PBEsol": {"eV": 5.55, "percent_over_r²SCAN": -7.7}, "RPBE": {"eV": 5.85, "percent_over_r²SCAN": -2.6}, "HSE06": {"eV": 6.06, "percent_over_r²SCAN": 0.9}, "with_other_settings": {"r²SCAN on four k-points": {"eV": 6.01, "percent_over_r²SCAN": 0.0}, "r²SCAN at 500 eV, with the PAW files Mo_sv_GW, S_h": {"eV": 6.01, "percent_over_r²SCAN": 0.0}}, "the_methods_agree_on_its_sign": true}, "spin": "In r²SCAN, a start from parallel moments on the atoms around the damage finds no lower state with spin."}, "projectiles_from_r²SCAN's_threshold_for_any_damage": {"about": "The least energy with which each could hand a free atom of this element 15.0 eV, in one head-on collision. These aren't a real ion's thresholds: it loses energy on its way in and pushes on several atoms at once, but in a compound can hand on more by way of another element's atom.", "ions_eV": {"H": 127.0, "He": 38.0, "B": 19.9, "F": 16.1, "Ar": 15.2, "As": 17.9, "Xe": 23.8}, "electron_keV": 185.0}, "structures": {"about": "Lengths are in Å, positions are Cartesian, and atoms are counted from 0.", "primitive_cell": {"symbols": ["Mo", "Mo", "S", "S", "S", "S"], "cell": [[3.1732, 0.0, 0.0], [-1.5866, 2.7481, 0.0], [0.0, 0.0, 12.4355]], "positions": [[0.0, 1.832, 3.1089], [1.5866, 0.916, 9.3266], [0.0, 1.832, 7.7709], [1.5866, 0.916, 4.6646], [1.5866, 0.916, 1.5531], [0.0, 1.832, 10.8823]]}, "struck_atom_of_the_primitive_cell": 2, "supercell_in_primitive_vectors": [[3, 2, -1], [2, 3, 1], [5, 0, 0]], "struck_atom_of_the_supercell": {"number": 2, "starts_at": [0.0, 1.832, 7.773]}, "supercell_after_the_kick_of_15.7_eV": {"symbols": ["Mo", "Mo", "S", "S", "S", "S", "Mo", "Mo", "S", "S", "S", "S", "Mo", "Mo", "S", "S", "S", "S", "Mo", "Mo", "S", "S", "S", "S", "Mo", "Mo", "S", "S", "S", "S", "Mo", "Mo", "S", "S", "S", "S", "Mo", "Mo", "S", "S", "S", "S", "Mo", "Mo", "S", "S", "S", "S", "Mo", "Mo", "S", "S", "S", "S", "Mo", "Mo", "S", "S", "S", "S", "Mo", "Mo", "S", "S", "S", "S", "Mo", "Mo", "S", "S", "S", "S", "Mo", "Mo", "S", "S", "S", "S", "Mo", "Mo", "S", "S", "S", "S", "Mo", "Mo", "S", "S", "S", "S", "Mo", "Mo", "S", "S", "S", "S", "Mo", "Mo", "S", "S", "S", "S", "Mo", "Mo", "S", "S", "S", "S", "Mo", "Mo", "S", "S", "S", "S", "Mo", "Mo", "S", "S", "S", "S", "Mo", "Mo", "S", "S", "S", "S", "Mo", "Mo", "S", "S", "S", "S", "Mo", "Mo", "S", "S", "S", "S", "Mo", "Mo", "S", "S", "S", "S", "Mo", "Mo", "S", "S", "S", "S"], "cell": [[6.3464, 5.4961, -12.4355], [1.5866, 8.2442, 12.4355], [15.8659, 0.0, 0.0]], "positions": [[0.0, 1.83, 3.0], [1.53, 0.92, 9.51], [3.23, 3.67, 6.04], [1.63, 0.96, 4.52], [1.52, 0.85, 1.41], [-0.04, 1.81, 11.04], [3.17, 1.76, 2.85], [4.74, 0.9, 9.43], [3.07, 1.8, 7.99], [4.72, 0.95, 4.52], [4.83, 0.85, 1.41], [3.16, 1.78, 11.04], [1.52, 4.62, 2.86], [3.14, 3.64, 9.52], [1.51, 4.5, 7.99], [3.17, 3.66, 4.17], [3.17, 3.67, 1.32], [1.54, 4.59, 11.05], [6.35, 1.83, 3.0], [7.93, 0.91, 9.35], [6.3, 1.85, 7.85], [7.9, 0.94, 4.62], [7.98, 0.89, 1.52], [6.37, 1.79, 10.96], [4.82, 4.62, 2.85], [6.36, 3.65, 9.45], [4.77, 4.58, 8.0], [6.29, 3.68, 4.52], [6.44, 3.64, 1.41], [4.77, 4.58, 11.02], [3.17, 7.33, 3.01], [4.76, 6.42, 9.45], [3.17, 7.27, 7.85], [4.75, 6.35, 4.53], [4.78, 6.51, 1.42], [3.15, 7.36, 10.96], [9.52, 1.83, 3.1], [11.11, 0.91, 9.33], [9.51, 1.84, 7.79], [11.11, 0.93, 4.66], [11.11, 0.91, 1.55], [9.53, 1.81, 10.89], [7.94, 4.57, 3.05], [9.52, 3.66, 9.36], [7.9, 4.57, 7.84], [9.5, 3.67, 4.64], [9.55, 3.65, 1.53], [7.97, 4.58, 10.95], [6.35, 7.34, 3.05], [7.93, 6.41, 9.38], [6.32, 7.31, 7.84], [7.91, 6.4, 4.62], [7.96, 6.43, 1.53], [6.37, 7.36, 10.94], [4.76, 10.08, 3.1], [6.34, 9.16, 9.35], [4.76, 10.07, 7.79], [6.34, 9.14, 4.65], [6.35, 9.19, 1.54], [4.75, 10.09, 10.89], [12.69, 1.83, 3.1], [14.32, 0.94, 9.42], [12.78, 1.84, 7.82], [14.32, 0.94, 4.62], [14.24, 0.89, 1.52], [12.68, 1.8, 10.92], [11.11, 4.58, 3.1], [12.71, 3.64, 9.38], [11.12, 4.56, 7.81], [12.72, 3.67, 4.64], [12.66, 3.66, 1.53], [11.11, 4.58, 10.91], [9.52, 7.33, 3.1], [11.11, 6.4, 9.34], [9.5, 7.32, 7.8], [11.11, 6.41, 4.66], [11.11, 6.41, 1.56], [9.53, 7.34, 10.9], [7.93, 10.08, 3.11], [9.52, 9.16, 9.34], [7.92, 10.1, 7.8], [9.52, 9.16, 4.66], [9.52, 9.16, 1.56], [7.93, 10.07, 10.9], [6.35, 12.83, 3.1], [7.92, 11.93, 9.38], [6.39, 12.9, 7.82], [7.95, 11.93, 4.64], [7.91, 11.89, 1.54], [6.32, 12.83, 10.92], [14.27, 4.57, 3.04], [15.84, 3.61, 9.51], [14.33, 4.49, 7.86], [15.92, 3.68, 4.52], [15.78, 3.65, 1.41], [14.25, 4.59, 10.98], [12.69, 7.33, 3.1], [14.28, 6.39, 9.37], [12.7, 7.3, 7.79], [14.3, 6.4, 4.62], [14.26, 6.43, 1.52], [12.68, 7.33, 10.89], [11.11, 10.08, 3.1], [12.69, 9.15, 9.33], [11.09, 10.09, 7.78], [12.7, 9.16, 4.66], [12.7, 9.16, 1.55], [11.11, 10.06, 10.89], [9.51, 12.82, 3.04], [11.09, 11.92, 9.36], [9.47, 12.91, 7.86], [11.11, 11.94, 4.62], [11.11, 11.88, 1.52], [9.52, 12.8, 10.97], [15.87, 7.34, 3.05], [17.43, 6.4, 9.43], [15.88, 7.29, 7.82], [17.46, 6.35, 4.53], [17.43, 6.5, 1.41], [15.83, 7.35, 10.93], [14.28, 10.08, 3.1], [15.86, 9.15, 9.34], [14.27, 10.07, 7.77], [15.87, 9.14, 4.64], [15.86, 9.19, 1.53], [14.27, 10.07, 10.88], [12.7, 12.82, 3.04], [14.27, 11.9, 9.33], [12.67, 12.85, 7.81], [14.26, 11.92, 4.64], [14.31, 11.89, 1.53], [12.7, 12.78, 10.92], [17.45, 10.08, 3.1], [19.03, 9.15, 9.35], [17.45, 10.05, 7.78], [19.04, 9.12, 4.63], [19.04, 9.21, 1.53], [17.44, 10.09, 10.88], [15.87, 12.82, 3.1], [17.45, 11.9, 9.31], [15.85, 12.83, 7.77], [17.45, 11.91, 4.66], [17.47, 11.91, 1.56], [15.87, 12.81, 10.88], [19.04, 12.83, 3.12], [20.63, 11.92, 9.33], [19.04, 12.83, 7.76], [20.63, 11.91, 4.67], [20.62, 11.91, 1.56], [19.03, 12.82, 10.86]]}}, "run_times": ["r²SCAN+rVV10 relaxation of the crystal's own cell in VASP (6 atoms): 153 s on 16 vCPUs (AMD EPYC).", "r²SCAN relaxation in VASP (150 atoms): 508 s on 32 vCPUs (AMD EPYC).", "a leg of a r²SCAN trajectory in VASP, 11 runs (150 atoms): 211 to 3,699 s each on 32 vCPUs (AMD EPYC, Intel Xeon).", "r²SCAN relaxation after a trajectory, in VASP, 2 runs (150 atoms): 693 to 812 s each on 32 vCPUs (AMD EPYC, Intel Xeon).", "single points in VASP (r²SCAN, PBEsol, RPBE), 3 runs (150 atoms): 246 to 395 s each on 32 vCPUs (AMD EPYC, Intel Xeon).", "single point in VASP (r²SCAN), 7 runs (150 atoms): 332 to 748 s each on 32 vCPUs (AMD EPYC).", "single points in VASP (r²SCAN, HSE06), 3 runs (150 atoms): 2,042 to 2,572 s each on 32 vCPUs (AMD EPYC, Intel Xeon).", "r²SCAN single point in VASP, with Bader's charges by critic2 (150 atoms): 210 s on 32 vCPUs (AMD EPYC)."]}